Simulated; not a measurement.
{"formula": "ZnS", "space_group": "F-43m", "property": "a dopant's or impurity's charge states, levels and formation energy", "of": {"defect": "Mg on Zn's site"}, "series": ["Guests on Zn's site in ZnS (F-43m)", "Mg on Zn's site in different crystals"], "results": {"r²SCAN": {"method": {"name": "r²SCAN supercell at one k-point, searched from several starting structures in PBEsol, corrected for its size, and set against HSE06's band edges, with the energies of the states that are stable or nearly so from a larger supercell of 128 atoms", "program": "VASP 6.6.1 for the supercells and the alignment of the band edges, and our DFT code for the host's permittivities, gap in HSE06 and competing phases, with our own scripts for the search, the relaxations and the size correction", "known_error": "As it's run here, against 16 measured levels of s and p elements on a site (12 in Si or Ge), this method was 0.09 eV off on average, or 7% of the gap (34% at worst), where guessing mid-gap is 31% off. That passed our mark. It gave no value for 2 more. The tests of the method as it's run here weren't blind: the calculation, and our rules for which values count, were refined after results on those cases had been seen, though nothing was fitted to them. Formation energies were checked only for 8 interstitial 3d metals in Si, and were 0.43 eV (16%) from measured ones on average, and mostly too low.", "formation_energies": "They are VASP's, all raised by 0.04 eV, which is our DFT code's difference from it on single points at a charge of 0, each with its own elements. That is because VASP's PAW files here are lighter."}, "values": {"host_band_gap_in_HSE06_eV": 3.38, "stable_charges": [0], "transition_levels": [], "formation_energy_with_fermi_level_at_valence_band_top_eV": {"0": 0.17}, "formation_energy_with_fermi_level_in_mid_gap_eV": 0.17, "growth_for_these_energies": {"favours_the_defect": "most", "chemical_potentials_from_elements_at_0_K_eV": {"Mg": -1.39, "Zn": 0.0}, "in_equilibrium_with": ["solid MgS from the Materials Project"]}}, "bader_charges": {"method": "Bader's partition of r²SCAN's density in our DFT code, on VASP's structures and spins, in units of e. They are usually much smaller than formal charges.", "by_the_cell's_charge": {"0": {"guest": 1.67, "atom_that_it_replaces": 0.97, "nearest_neighbours": [{"element": "S", "count": 4, "mean_charge": -1.14, "in_the_perfect_crystal": -0.97}]}}}, "second_code": {"method": "Our DFT code repeated the stable states in r²SCAN as single points on VASP's structures and spins, with its own PAW files and its own energies of the elements. It then searched each for a lower electronic state, with the spin free and the atoms held. The structures, the band edges, any change in a larger supercell and any hydrogen-like estimate are taken from the first calculation, so those aren't checked.", "formation_energy_from_the_elements_in_mid_gap": {"VASP_eV": -1.26, "dft_eV": -1.22, "difference_as_percent": 2.8}, "search_by_charge": {"0": "It found no state more than 0.05 eV lower."}}}, "HSE06": {"method": {"name": "HSE06 supercell at one k-point, with the atoms relaxed from where r²SCAN left them after a search in PBEsol, and corrected for its size, with r²SCAN's changes of energy in a larger supercell of 128 atoms", "program": "Our DFT code, after the semilocal runs in VASP 6.6.1, with our own scripts for the search, the relaxations and the size correction", "known_error": "As it's run here, against 18 measured levels of s and p elements on a site (13 in Si or Ge), this method was 0.08 eV off on average, or 9% of the gap (36% at worst), and mostly too high, where guessing mid-gap is 32% off. That passed our mark. The tests of the method as it's run here weren't blind: the calculation, and our rules for which values count, were refined after results on those cases had been seen, though nothing was fitted to them."}, "values": {"host_band_gap_eV": 3.38, "stable_charges": [0], "transition_levels": []}, "second_code": {"method": "For a random sample, VASP repeated this study in HSE06 with its own PAW files, from the same structures of r²SCAN's, which it relaxed. It shares the host's gap, the step from the supercell's k-point to the valence-band top, the permittivity and r²SCAN's changes in a larger supercell. It tried only the spins that r²SCAN had, and made no search for a lower state.", "formation_energy_from_the_elements_in_mid_gap": {"dft_eV": -1.05, "VASP_eV": -1.08, "difference_as_percent": -2.6}, "result": "Neither code has a settled deep level."}}, "DD-RSH-CAM": {"method": {"name": "DD-RSH-CAM supercell at one k-point, with the atoms relaxed from where r²SCAN left them after a search in PBEsol, and corrected for its size, with r²SCAN's changes of energy in a larger supercell of 128 atoms", "program": "Our DFT code, after the semilocal runs in VASP 6.6.1, with our own scripts for the search, the relaxations and the size correction", "known_error": "As it's run here, against 16 measured levels of s and p elements on a site (13 in Si or Ge), this method was 0.10 eV off on average, or 10% of the gap (42% at worst), and mostly too high, where guessing mid-gap is 31% off. That passed our mark. It gave no value for 2 more. The tests of the method as it's run here weren't blind: the calculation, and our rules for which values count, were refined after results on those cases had been seen, though nothing was fitted to them."}, "values": {"host_band_gap_eV": 4.09, "stable_charges": [0], "transition_levels": []}, "second_code": {"method": "For a random sample, VASP repeated this study in DD-RSH-CAM with its own PAW files, from the same structures of r²SCAN's, which it relaxed. It shares the host's gap, the step from the supercell's k-point to the valence-band top, the permittivity and r²SCAN's changes in a larger supercell. It tried only the spins that r²SCAN had, and made no search for a lower state."}}}, "agreement": "The functionals r²SCAN, HSE06 and DD-RSH-CAM agree that this defect stays neutral, with no donor or acceptor level. These results aren't independent: the hybrids start from r²SCAN's structures and spins, or from each other's, and try no other charge, and r²SCAN takes HSE06's band edges.", "formation_energy_from_the_elements_in_mid_gap": {"about": "The guest comes from its element at 0 K, and any atom that it replaces returns to its own, so no compound limits their chemical potentials. The Fermi level is in the middle of HSE06's gap, and each method has its own lowest charge there. The elements have r²SCAN's structures and magnetic orders in each method, but for weak moments and moves worth under 0.05 eV, and any change that r²SCAN found in a larger supercell is added in each. Unless it's noted otherwise, the r²SCAN and rev-vdW-DF2 values are VASP's, shifted by our DFT code's difference from it on single points in r²SCAN. The HSE06 value comes from the same code and supercells as its levels, with no dispersion forces. The rev-vdW-DF2 value comes from single points in VASP on r²SCAN's structures and spins, at each charge within 0.5 eV of the lowest in r²SCAN. HSE06's and rev-vdW-DF2's formation energies haven't been checked against measurements.", "r²SCAN": {"program": "VASP, shifted towards our DFT code", "charge": 0, "energy_eV": -1.22}, "HSE06": {"program": "our DFT code", "charge": 0, "energy_eV": -1.05, "by_charge_with_fermi_level_at_valence_band_top_eV": {"0": -1.05}}, "rev-vdW-DF2": {"program": "VASP, shifted towards our DFT code", "charge": 0, "energy_eV": -1.18}, "agreement": {"on_the_sign": "they agree", "spread_eV": 0.17, "spread_as_percent_of_the_mean_size": 15}}, "explaining_quantities": {"about": "These are for the first supercell, and the charges that came out stable, except those whose energy is only an estimate. Each functional relaxes from the last one's structure, and stops once it's predicted to gain under 8 meV more (16 in r²SCAN, after its first step), so distances may be a few hundredths of an Å off its own minimum, or still the last one's. One k-point can split bonds that should be equal, by as much as 6% for a soft centre in a narrow gap, and so a splitting of that size doesn't show a real distortion. A guest's move off its site may be false too. Orbitals are Kohn–Sham ones at the supercell's one k-point, which misses the band edges, and count from that functional's own valence-band top with no correction for the cell's charge, so they aren't transition levels. The nearest atoms needn't all be bonded.", "host_band_edges_on_r²SCAN's_structure_with_the_mean_potentials_aligned": {"r²SCAN": {"valence_band_top_eV": 0.0, "conduction_band_bottom_eV": 2.7}, "HSE06": {"valence_band_top_eV": -0.45, "conduction_band_bottom_eV": 2.92}}, "host_static_permittivity_in_r²SCAN_principal_values": [8.5, 8.5, 8.5], "r²SCAN": {"moments_and_shares": "within VASP's atomic spheres", "nearest_atoms_of_the_replaced_atom_Å": {"S": [2.33, 2.33, 2.34, 2.34]}, "by_charge": {"0": {"no_atom_moved_in_this_functional": true, "nearest_atoms_Å": {"S": [2.42, 2.42, 2.42, 2.42]}, "guest_off_its_site_Å": 0.01, "largest_move_of_a_host_atom_Å": 0.09, "the_cell's_moment_μB": 0, "highest_filled_orbital": {"eV": -0.1, "percent_on_the_guest": 0}, "lowest_empty_orbital": {"eV": 3.63, "percent_on_the_guest": 0}}}}, "HSE06": {"moments_and_shares": "Hirshfeld's and Voronoi's, in our DFT code", "nearest_atoms_of_the_replaced_atom_Å": {"S": [2.33, 2.33, 2.34, 2.34]}, "by_charge": {"0": {"nearest_atoms_Å": {"S": [2.38, 2.38, 2.39, 2.39]}, "guest_off_its_site_Å": 0.01, "largest_move_of_a_host_atom_Å": 0.06, "the_cell's_moment_μB": 0, "highest_filled_orbital": {"eV": -0.13, "percent_on_the_guest": 0}, "lowest_empty_orbital": {"eV": 4.36, "percent_on_the_guest": 1}}}}, "DD-RSH-CAM": {"moments_and_shares": "Hirshfeld's and Voronoi's, in our DFT code", "nearest_atoms_of_the_replaced_atom_Å": {"S": [2.33, 2.33, 2.34, 2.34]}, "by_charge": {"0": {"nearest_atoms_Å": {"S": [2.38, 2.38, 2.38, 2.38]}, "guest_off_its_site_Å": 0.01, "largest_move_of_a_host_atom_Å": 0.06, "the_cell's_moment_μB": 0, "highest_filled_orbital": {"eV": -0.13, "percent_on_the_guest": 0}, "lowest_empty_orbital": {"eV": 5.11, "percent_on_the_guest": 1}}}}}, "structure": {"host": {"relaxed_in": "r²SCAN", "relaxed_by": "our DFT code", "cell": {"a": 5.39}, "sites": [["Zn", "4a", 0, 0, 0], ["S", "4c", 0.25, 0.25, 0.25]], "starting_structure": "a measured one from the Crystallography Open Database"}, "defect_in_r²SCAN": {"supercell_vectors_Å": [[-8.085, 0.0, 8.085], [0.0, 8.085, 8.085], [-8.085, 8.085, 0.0]], "the_16_nearest_atoms_from_the_guest_by_charge_Å": {"0": [["S", -1.4, -1.39, 1.4], ["S", 1.4, -1.39, -1.4], ["S", 1.4, 1.4, 1.39], ["S", -1.39, 1.4, -1.4], ["Zn", 0.0, -2.7, 2.71], ["Zn", -2.71, -2.7, 0.0], ["Zn", 2.71, -2.7, 0.0], ["Zn", 0.0, -2.7, -2.71], ["Zn", -2.71, 0.01, 2.7], ["Zn", 2.71, 0.01, 2.7], ["Zn", -2.71, 0.01, -2.71], ["Zn", 2.71, 0.01, -2.71], ["Zn", 0.0, 2.72, 2.7], ["Zn", -2.7, 2.72, 0.0], ["Zn", 2.71, 2.72, 0.0], ["Zn", 0.0, 2.72, -2.71]]}}}, "notes": {"on all the methods": ["Charges from +2 to −2 were calculated, in a supercell of 54 atoms whose images lie 11.4 Å apart. There, at one mean-value k-point, away from Γ, VASP relaxed 21 defect structures with PBEsol, and then, with r²SCAN, the best at each charge that the defect held. A relaxation stops, often at its first step in the second functional, once it is predicted to gain under 4 meV more in the first or 8 meV in the second (16 after its first step), and that gain is counted. One that runs out of steps may have up to 50 meV left. The size correction (after Kumagai and Oba) uses a static permittivity of 8.5. Of the structures in PBEsol, 4 began from random distortions, at a charge of 0. Where PBEsol left other forms near the best there, the lowest few were relaxed in r²SCAN too. That stage found no clearly lower state that is counted.", "An electron that might trap itself beside it wasn't sought.", "Only the nearest neighbours are listed, so longer bonds may be left out.", "Every value leaves out spin–orbit coupling, which in r²SCAN narrows the host's gap by 0.02 eV (1%).", "The host was relaxed with its symmetry kept. On a coarser k-mesh that both codes took, VASP's gap with the supercell's PAW files differs from our DFT code's in HSE06 by −0.023 eV (−0.7%), and in DD-RSH-CAM by −0.018 eV (−0.4%).", "DD-RSH-CAM's share of exact exchange comes from the electronic permittivity in r²SCAN, and wasn't made self-consistent. Fitted to the screening in the random-phase approximation on r²SCAN's bands, its inverse range is 1.30 Å⁻¹.", "The search can still miss a lower structure. In 91 settled defects of a random sample, twelve further random starting structures at each charge that they held lowered the least energy at some Fermi level by over 0.1 eV in 11, in r²SCAN's first supercell. The median of those falls was 0.4 eV (17% of the gap), and the largest 1.9 eV. Counting unstable charges too, 27 of 424 states fell by over 0.1 eV. This record's values include no such further random structures.", "To scale any error here, 0.1 eV is 3% of this crystal's gap in HSE06. The tests and other runs of ours that the methods' notes cite mostly used earlier builds of the programs."], "on r²SCAN": ["Aligned by the mean electrostatic potential, HSE06's valence-band top lies 0.45 eV below r²SCAN's, and its conduction-band bottom 0.22 eV above r²SCAN's, whose gap is 2.70 eV with the supercell's settings. Unless it is said below, a deep level stays put while those edges move, so its depth changes by that edge's shift.", "With r²SCAN, VASP also relaxed the states that are stable or nearly so in a larger supercell, of 128 atoms whose images lie 15.2 Å apart, and corrected them likewise. That changed their energies by 0.00 eV at 0. The results include those changes, while the structures are the first cell's. Any other charge takes the change of the nearest one that was repeated. Counting from the valence-band top, the first cell alone gave no level in the gap.", "The defect is neutral at every Fermi level, with no level in the gap.", "At a charge of 0, it has 4 S at 2.42 Å, where Zn had 4 S at 2.33 Å.", "With the Fermi level at the valence-band top, the formation energy is 1.38 eV at a charge of +2. By these runs that charge is never stable, and in a larger cell the defect may not keep it.", "HSE06 often makes so wide a gap too narrow, by a few tenths of an eV or, in the widest, by over 2 eV, so levels may lie further from one edge or both than is given, and one just inside the true gap may be missed. The edges' error also passes into the formation energies of charged states, and of those with a shallow or localised carrier.", "The chemical potentials rest on energies at 0 K in r²SCAN, by our DFT code, of the elements, the host and any competing phases, each relaxed within its symmetry and searched for lower magnetic states in small cells. Those phases were picked from lists of known and predicted crystals by earlier calculations and learned potentials' estimates, so one may have been missed. Unmeasured cells that seem to be only the host with a little of the guest weren't counted.", "The formation energy depends only on the difference between the two chemical potentials, and other pairs may give the same."], "on HSE06": ["Our DFT code then relaxed the perfect cell and two of the defect's structures in HSE06, on the same lattice. The perfect cell's atoms hardly moved. The valence-band top is the perfect cell's highest level, moved by HSE06's step from its k-point to the true top, and the gap of 3.4 eV is HSE06's by our DFT code.", "At each structure's end our DFT code searched for a lower electronic state, with the net spin free. The atoms were held in that search, so it can miss a state that is lower only once they have moved. For the states that count it found none more than 0.03 eV lower.", "With r²SCAN, VASP also relaxed the states that are stable or nearly so in a larger supercell, of 128 atoms whose images lie 15.2 Å apart, and corrected them likewise. That changed their energies by 0.00 eV at 0. HSE06 wasn't run in that cell, and its energies at those charges are given the same changes. Any other charge takes the change of the nearest one that was repeated.", "The defect is neutral at every Fermi level, with no level found in the gap. No positive state was found to be stable in the gap. No negative state was found to be stable in the gap.", "Counting from the valence-band top, the study from r²SCAN's energies, in the same gap, has no level in the gap.", "At a charge of 0, it has 4 S at 2.38 Å, where Zn had 4 S at 2.33 Å.", "The defect's own relaxation in HSE06 gained 0.01 eV at +2 and 0.01 eV at 0.", "HSE06 often makes so wide a gap too narrow, by a few tenths of an eV or, in the widest, by over 2 eV, so levels may lie further from one edge or both than is given, and one just inside the true gap may be missed."], "on DD-RSH-CAM": ["Our DFT code then relaxed the perfect cell and two of the defect's structures in DD-RSH-CAM, on the same lattice. The perfect cell's atoms hardly moved. The valence-band top is the perfect cell's highest level, moved by DD-RSH-CAM's step from its k-point to the true top, and the gap of 4.1 eV is DD-RSH-CAM's by our DFT code. DD-RSH-CAM's share of exact exchange falls from 100% at short range to 18% at long range, which is the inverse of the crystal's electronic permittivity, and is half way between at 0.4 Å.", "At each structure's end our DFT code searched for a lower electronic state, with the net spin free. The atoms were held in that search, so it can miss a state that is lower only once they have moved. For the states that count it found none more than 0.03 eV lower.", "With r²SCAN, VASP also relaxed the states that are stable or nearly so in a larger supercell, of 128 atoms whose images lie 15.2 Å apart, and corrected them likewise. That changed their energies by 0.00 eV at 0. DD-RSH-CAM wasn't run in that cell, and its energies at those charges are given the same changes. Any other charge takes the change of the nearest one that was repeated.", "The defect is neutral at every Fermi level, with no level found in the gap. No positive state was found to be stable in the gap (though the crossing (+2/0) lies only 0.19 eV inside the valence band). No negative state was found to be stable in the gap.", "Counting from the valence-band top, the study from r²SCAN's energies, in HSE06's gap of 3.4 eV, has no level in the gap.", "At a charge of 0, it has 4 S at 2.38 Å, where Zn had 4 S at 2.33 Å.", "At a charge of +2 it can rearrange, but the best such structure that was found misses being stable by 0.39 eV where it comes nearest: it has 4 S at 2.30 to 2.44 Å, where Zn had 4 S at 2.33 Å, and lies 0.6 Å off the site, and 2 S atoms have moved 0.9 Å off their sites, and two S have formed a bond of 2.09 Å.", "The defect's own relaxation in DD-RSH-CAM gained 0.02 eV at +2 and 0.03 eV at 0."]}, "run_times": ["HSE06 single point, with a search for lower states, in our DFT code (54 atoms): 116 s on 8 vCPUs (AMD EPYC).", "HSE06 relaxation, with a search for lower states, in our DFT code, 3 runs (54 atoms): 53 to 126 s each on 8 vCPUs (AMD EPYC).", "HSE06 band edges of the host in our DFT code (2 atoms): 4 s on 16 vCPUs (AMD EPYC).", "DD-RSH-CAM single point, with a search for lower states, in our DFT code (54 atoms): 165 s on 8 vCPUs (AMD EPYC).", "DD-RSH-CAM relaxation, with a search for lower states, in our DFT code, 3 runs (54 atoms): 70 to 936 s each on 8 vCPUs (AMD EPYC, Intel Xeon).", "DD-RSH-CAM band edges of the host in our DFT code (2 atoms): 7 s on 16 vCPUs (AMD EPYC).", "HSE06 single point of a reference in our DFT code, 2 runs (2 atoms): 15 to 17 s each on 8 vCPUs (AMD EPYC).", "r²SCAN single point, with a search for lower states, in our DFT code, 2 runs (54 atoms): 29 to 119 s each on 8 vCPUs (AMD EPYC, Intel Xeon).", "r²SCAN single point of a reference in our DFT code, 2 runs (2 atoms): 3 to 6 s each on 8 vCPUs (AMD EPYC, Intel Xeon)."]}